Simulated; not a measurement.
{"formula": "HfCoRh2", "space_group": "P4/mmm", "property": "plasma frequency and Fermi velocity", "method": {"name": "r²SCAN", "program": "The DFT code and BoltzTraP2 26.3.1", "known_error": "In our tests on 28 metals, its plasma frequencies missed the measured ones by 13% in the median and were mostly too high, most of all in the magnets Fe and FeSn, at 1.7 and 2.6 times the measured."}, "notes": ["BoltzTraP2 interpolated the bands from 315 irreducible k-points. The sums over the Fermi surface are at 300 K, without spin–orbit coupling. The plasma frequency is Drude's, unscreened. All electrons are taken to have one mean free path λ, which isn't calculated. Correlations that make electrons heavier are left out.", "These are the figures of the magnetic order that is given, and can change much with that order.", "The remaining notes are on the crystal's structure and ground state.", "r²SCAN puts the magnetic metals Cr, Fe and Co too low in energy beside many of their compounds, so one that has been made can seem unstable, most of all where that element is among its competing phases.", "r²SCAN can give a metal moments that are too large, or that the real one lacks, and can choose the wrong order."], "values": {"plasma_frequency_eV": 4.94, "rms_fermi_velocity_1e5_m_per_s": 5.36, "resistivity_times_mean_free_path_1e-16_ohm_m2": 11.5, "lowest_plasma_frequency_eV": 4.92, "highest_plasma_frequency_eV": 5.0, "resistivity_times_mean_free_path_along_best_axis_1e-16_ohm_m2": 11.1, "resistivity_times_mean_free_path_along_worst_axis_1e-16_ohm_m2": 11.7, "spin_polarisation_of_current_percent": -23}, "structure": {"cell": {"a": 4.03, "c": 3.623}, "sites": [["Hf", "1a", 0, 0, 0], ["Co", "1c", 0.5, 0.5, 0], ["Rh", "2e", 0, 0.5, 0.5]], "relaxed_in": "r²SCAN", "starting_structure": "a calculated one from the Alexandria database"}, "ground_state": {"method": "r²SCAN", "program": "dft", "energy_above_hull_meV_per_atom": 47, "magnetic_order": "ferromagnetic"}, "notes_on_the_results": {"notes": ["The plasma frequency is 4.92 eV in the ab plane and 5.00 along c, with a root mean square of 4.94.", "The resistivity times λ is 11.7 × 10⁻¹⁶ Ω m² in the ab plane and 11.1 along c, with a harmonic mean of 11.5.", "The mean plasma frequency is 3.07 eV for the majority spin and 3.88 eV for the minority spin, which add in squares. In these sums the two spins have 0.12 and 0.36 states per eV and atom, with root-mean-square velocities of 6.65 and 4.86 × 10⁵ m/s. With one relaxation time, the current's spin polarisation is 23%, in favour of the minority spin."]}, "run_times": {"this_property": ["r²SCAN single point with band energies, 3 runs (4 atoms, 3,528 k-points, spin-polarised): from 14 s (bands at 320 k-points) to 24 s (bands at 125 k-points) on 16 vCPUs, summing to 60 s.", "BoltzTraP2, band interpolation and Boltzmann transport, 2 runs (4 atoms, 11 bands): 15 s (125 irreducible k-points) and 23 s (315 irreducible k-points) on 4 vCPUs (AMD EPYC).", "Together these used 19 vCPU-minutes."]}}